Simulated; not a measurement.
{"formula": "Au8Sn2Ge", "space_group": "C2/m", "property": "optical response and colour of a metal", "method": {"name": "r²SCAN", "program": "dft", "known_error": "In our tests on 21 metals, its reflectance near 633 nm missed the measured one by 4 percentage points in the median, but by 19 to 28 in copper, TiN and AuAl₂, and in an earlier test by 38 in VN."}, "notes": ["The spectrum is that of independent particles, without local fields or spin–orbit coupling. The free electrons' damping isn't calculated, but taken as 0.1 eV. The transitions between bands are smeared by 0.1 eV, and their lifetimes, which would smooth peaks and dips, are left out.", "A reflectance is a flat surface's at normal incidence, and the colour is that of its mirror reflection in daylight. They and ε are means over polarisations. The film is free-standing and has that mean ε, and the sunlight is AM1.5G. The sphere is far smaller than the wavelength, and a value for a range is a mean over photon energy.", "r²SCAN puts the filled d bands of Au too high, so any transitions from them begin too low, in a true metal by some tenths of an eV.", "The lowest plasmon is taken as the first energy at which ε₁ rises through zero with an ε₂ under 2, or under 5 if that zero is sharp. The strongest peak of energy loss can lie far higher. Over 8 eV ε₁ often grazes zero, so the plasmon can be many eV wide, and another zero could have counted. Its energy hasn't been tested against measurement."], "caution": "The crystal's structure or ground state is in some doubt; see the notes after the results.", "values": {"unscreened_plasma_energy_of_free_electrons_eV": 5.48, "least_unscreened_plasma_energy_over_polarisations_eV": 4.71, "polarisation_of_plasmon_and_onset": "in the direction in which the crystal conducts best", "lowest_plasmon_eV": 10.77, "interband_onset_eV": null, "reflectance_percent": {"450 nm": 64, "550 nm": 73, "633 nm": 76, "650 nm": 76}, "permittivity_at_633_nm": {"ε1": -19, "ε2": 17}, "interband_ε2": {"0.5 eV": 136, "0.75 eV": 75, "1 eV": 50, "1.25 eV": 39, "1.5 eV": 29, "2 eV": 16, "3 eV": 8.9, "5 eV": 5.2}, "plasmonic_quality_−ε1/ε2_at_633_nm": 1.1, "colour_CIELAB": {"L*": 88, "a*": 0, "b*": 7, "C*": 7}, "sunlight_absorbed_by_an_opaque_piece_percent": 25, "daylight_through_a_10_nm_film_percent": 26, "width_of_hyperbolic_range_eV": 0.0, "absorption_of_a_small_sphere_in_water_um2_per_um3": {"400 to 700 nm": 17, "700 to 1350 nm": 2.8}, "mean_interband_ε2_from_800_to_2500_nm": 60}, "structure": {"cell": {"a": 20.042, "b": 5.514, "c": 4.151, "beta": 99.67}, "sites": [["Au", "4i", 0.0803, 0, 0.5714], ["Au", "4i", 0.4541, 0, 0.2222], ["Au", "8j", 0.1558, 0.247, 0.149], ["Sn", "4i", 0.2811, 0, 0.2989], ["Ge", "2a", 0, 0, 0]], "relaxed_in": "r²SCAN", "starting_structure": "a calculated one from the Alexandria database"}, "ground_state": {"method": "r²SCAN", "program": "dft", "energy_above_hull_meV_per_atom": 102, "magnetic_order": "none"}, "notes_on_the_results": {"notes": ["The free electrons' plasma energy is 5.48 eV (6.3 perpendicular to the ab plane, 5.3 along a and 4.7 along b). The plasmon is given for light polarised in the direction in which the crystal conducts best. That polarisation's ε₁ first rises through zero at 10.08 eV, but with an ε₂ of 2.1 that is too damped to count as a plasmon. With such a loss a zero counts only if its width is under a fifth of its energy, and this one's width is more than that energy. The lowest zero that is sharp, or has little loss, is the plasmon at 10.77 eV.", "For light polarised in the direction in which the crystal conducts best, the ε₂ of the transitions between bands is already over 1 at 0.3 eV, the lowest energy that is looked at, so no onset is given. A clear window, in which it stays under 1 just above the plasmon, is looked for only where the plasmon lies under 5 eV.", "At 633 nm, by axis, ε is −22 + 15i at 20° from c, −21 + 16i at 10° from a and −14 + 21i along b. Depending on the polarisation, the reflectance runs from 69 to 81%, a contrast of 12 points.", "The absorption of a small sphere of it in water has no strong, clear peak between 0.5 and 5 eV, but rises to 95 μm² per μm³ by 5 eV. The sphere's plasmon needs ε₁ near −3.5 and a small ε₂.", "The remaining notes are on the crystal's structure and ground state.", "The crystal's relaxation moved far from the starting structure."]}, "run_times": {"this_property": ["r²SCAN single point with independent-particle optics (11 atoms, 288 k-points, 144-point k-mesh for the optics, 164 bands, k·p interpolation between the k-points): 1.8 min on 16 vCPUs (Intel Xeon)."]}}